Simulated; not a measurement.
{"formula": "KAc(CN2)2", "space_group": "I422", "property": "refractive index and optical absorption", "method": {"name": "r²SCAN by independent particles, moved to HSE06's gap, without excitons, local fields, phonons or spin–orbit coupling", "program": "dft", "known_error": "In our tests on 54 crystals with direct gaps over 1.2 eV, it missed the refractive index measured below the gap by 3% on average, while Abbe numbers were about a quarter too high, and absorption near the edge was often only half the measured."}, "notes": ["Local fields, which are strong in a molecule or a molecular ion, would lower the index most along its bonds, and can halve the birefringence.", "Coordinates of k are in the reciprocal axes of the conventional cell.", "The remaining notes are on the crystal's structure and ground state.", "The gap in r²SCAN is typically 20 to 30% too narrow, by our tests."], "structure": {"cell": {"a": 5.878, "c": 6.761}, "sites": [["K", "2a", 0, 0, 0], ["Ac", "2b", 0, 0, 0.5], ["C", "4d", 0, 0.5, 0.25], ["N", "8j", 0.148, 0.648, 0.25]], "relaxed_in": "r²SCAN", "starting_structure": "a calculated one from the Alexandria database"}, "values": {"refractive_index_at_long_wavelengths": 1.97, "electronic_permittivity": 3.88, "refractive_index_at_589_nm": 2.01, "refractive_index_at_589_nm_by_polarisation": {"across c": 2.11, "along c": 1.81}, "birefringence_at_long_wavelengths": 0.27, "birefringence_at_589_nm": 0.297, "abbe_number": 31, "onset_of_direct_absorption_at_1_per_μm_eV": 4.71, "onset_above_band_gap_eV": 0.19, "onset_of_direct_absorption_at_10_per_μm_eV": 5.1, "direct_absorption_at_589_nm_per_μm": 0, "efficiency_of_an_ideal_solar_cell_0.5_μm_thick_by_direct_absorption_percent": 0.0}, "ground_state": {"method": "r²SCAN", "program": "dft", "energy_above_hull_meV_per_atom": 9, "magnetic_order": "none"}, "notes_on_the_results": {"notes": ["Every transition is moved up by 0.75 eV, which makes the least direct gap 4.57 eV, as in HSE06. The band gap in HSE06 is 4.51 eV, and without phonons nothing is absorbed between the two.", "The transition across r²SCAN's least direct gap, at the zone-boundary point k = (0, 0, 1), is forbidden or nearly so: its Kane energy 2|p|²/m is under 0.01 eV. The first transition at that point whose mean Kane energy is 1 eV or more lies 0.39 eV higher.", "The polarisations' onsets lie close together: their spread, from where one reaches 1 per μm to where all do, is 0.06 eV.", "Up to 12 eV, the mean ε₂, smoothed by 0.1 eV, has peaks of 6.3 at 7.5 eV and 4.0 at 10.2 eV.", "The onsets share the error of HSE06's gap. In our tests on crystals other than halides to which it gave 4 to 6 eV, HSE06 missed 14 measured band gaps by 0.4 eV on average, nearly always too narrow, and 28 edges of absorption by as much, either way."]}, "run_times": {"this_property": ["HSE06 single point with band energies (8 atoms, 75 k-points, bands at 5 k-points): 20 s on 16 vCPUs (Intel Xeon).", "r²SCAN single point with independent-particle optics, 2 runs (8 atoms, 128 k-points): 11 s (1 k-point for the optics, 27 empty bands) and 76 s (38 empty bands, k·p interpolation between the k-points) on 4 vCPUs (Intel Xeon).", "Together these used 11 vCPU-minutes."]}}